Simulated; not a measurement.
{"formula": "C14H18Cl4", "space_group": "P2_1/c", "property": "orbital make-up of the electronic states", "method": {"name": "r²SCAN+rVV10, with Löwdin's projections of the states", "program": "our DFT code", "known_error": "In our tests on 61 crystals, our DFT code and VASP agreed within 0.05 eV on a centre and 1 point on a share nine times in ten, but another choice of orbitals often changes a share by 10 to 60% of itself, and typically moves a centre by 0.1 eV, or by 0.3 for an early metal's d and 0.7 for a metal's p."}, "notes": ["Our DFT code projects the states on free atoms' orbitals, made orthogonal by Löwdin's method, and our own script averages over energy, so counts and shares are approximate.", "A shell's centre is the mean energy of the middle 80% of its filled states, over all its element's atoms, and its marks are the means around their 10% and 90% points. Its count includes its share of the bonds, so a formally empty shell has one too.", "Energies are from the valence-band top, and states are counted down to −12 eV, or −17 for C 2p and Cl 3p. A shell may have gaps between its marks, so its centre is a mean and needn't be a level. Weight in a distant band can pull a mark far out, and the centre too.", "The shares of the highest filled and the lowest empty state are means over any states that are degenerate with them. Those within 0.3 eV can differ, since a flatter band nearby can outweigh that state.", "The rest of the states lies in shells that aren't named, such as most elements' outer s, or in no orbital, as between the atoms.", "The remaining notes are on the crystal's structure and ground state.", "In a crystal of molecules, the gap in r²SCAN+rVV10 was typically 35 to 45% narrower than by G₀W₀ in our tests."], "values": {"filled_shells": {"C 2p": {"electrons_per_atom": 3.1, "centre_eV": null, "lower_mark_eV": null, "upper_mark_eV": -1.2}, "H 1s": {"electrons_per_atom": 0.7, "centre_eV": -5.16, "lower_mark_eV": -10.0, "upper_mark_eV": -2.1}, "Cl 3p": {"electrons_per_atom": 5.2, "centre_eV": -2.33, "lower_mark_eV": -5.6, "upper_mark_eV": -1.2}}, "shares_within_0.3_eV_of_the_valence_band_top_percent": {"C 2p": 91, "Cl 3p": 5, "H 1s": 3, "the rest": 1}, "shares_within_0.3_eV_of_the_conduction_band_bottom_percent": {"C 2p": 85, "H 1s": 4, "Cl 3p": 1, "the rest": 9}, "shares_of_the_highest_filled_state_percent": {"C 2p": 92, "Cl 3p": 3, "H 1s": 3, "the rest": 1}, "shares_of_the_lowest_empty_state_percent": {"C 2p": 84, "H 1s": 6, "Cl 3p": 1, "the rest": 9}}, "structure": {"cell": {"a": 6.398, "b": 14.456, "c": 8.145, "beta": 106.28}, "sites": [["C", "4e", 0.0241, 0.0146, 0.1723], ["C", "4e", 0.1669, 0.5409, 0.4484], ["C", "4e", 0.194, 0.5265, 0.6225], ["C", "4e", 0.2206, 0.6934, 0.852], ["C", "4e", 0.369, 0.1779, 0.5773], ["C", "4e", 0.4007, 0.555, 0.7524], ["C", "4e", 0.4124, 0.659, 0.7948], ["H", "4e", 0.0425, 0.0262, 0.3073], ["H", "4e", 0.067, 0.6803, 0.7556], ["H", "4e", 0.2334, 0.7332, 0.3828], ["H", "4e", 0.2375, 0.1485, 0.621], ["H", "4e", 0.2976, 0.573, 0.4076], ["H", "4e", 0.3605, 0.1509, 0.4505], ["H", "4e", 0.4057, 0.6973, 0.6773], ["H", "4e", 0.42, 0.5154, 0.87], ["H", "4e", 0.4597, 0.0386, 0.7949], ["Cl", "4e", 0.2027, 0.6351, 0.0448], ["Cl", "4e", 0.3104, 0.2, 0.0496]], "relaxed_in": "r²SCAN+rVV10", "starting_structure": "a measured one from the Crystallography Open Database"}, "ground_state": {"method": "r²SCAN+rVV10", "program": "our DFT code", "energy_above_hull_meV_per_atom": 92, "magnetic_order": "none"}, "notes_on_the_results": {"notes": ["Part of C 2p lies far down, among the s bands, which pull its lower mark down to −11.0 eV, and can pull its centre too, which comes out at −4.93 eV, so neither is given as a value.", "The remaining notes are on the crystal's structure and ground state.", "Its volume ends 7% smaller than in the measured structure from which it began. The calculation leaves out thermal and zero-point expansion."]}, "run_times": {"this_property": ["Our DFT code, r²SCAN+rVV10 single point with density of states (72 atoms, 48 k-points, 252-point k-mesh for the density of states): 74 s on 16 vCPUs (AMD EPYC)."]}}